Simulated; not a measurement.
{"formula": "NaBiMoReO8", "space_group": "I-4", "property": "refractive index and optical absorption", "method": {"name": "r²SCAN+U by independent particles, moved to HSE06's gap, without excitons, local fields, phonons or spin–orbit coupling", "program": "dft", "known_error": "In our test on PbTe, whose gap spin–orbit coupling nearly closes, this method falsely made it a solar cell of 28% efficiency."}, "notes": ["Spin–orbit coupling, which is left out, may change the gap and this spectrum.", "The onsets share the error of HSE06's gap. We have no test on such magnets, and in our tests on 44 magnetic insulators of 3d metals HSE06 missed the measured gap by 0.7 eV on average.", "The remaining notes are on the crystal's structure and ground state.", "The ground state's two gaps alone don't show whether spin–orbit coupling has inverted the bands.", "With spin–orbit coupling a gap in r²SCAN+U is usually too narrow, unless the bands are inverted, so it needn't be nearer the real one than the gap without.", "r²SCAN+U can choose the wrong magnetic order, or give one to a crystal that really has none."], "caution": "Some of these results are doubtful; see the notes after them.", "structure": {"cell": {"a": 5.287, "c": 11.505}, "sites": [["Na", "2a", 0, 0, 0], ["Bi", "2c", 0, 0.5, 0.25], ["Mo", "2b", 0, 0, 0.5], ["Re", "2d", 0, 0.5, 0.75], ["O", "8g", 0.147, 0.2381, 0.4141], ["O", "8g", 0.1568, 0.7447, 0.8283]], "relaxed_in": "r²SCAN+U (U = 2.7 eV on Mo)", "starting_structure": "a calculated one from the Open Quantum Materials Database"}, "values": {"refractive_index_at_long_wavelengths": 2.44, "electronic_permittivity": 5.98, "refractive_index_at_589_nm": 1.91, "refractive_index_at_589_nm_by_polarisation": {"across c": 1.78, "along c": 2.36}, "birefringence_at_long_wavelengths": 0.339, "birefringence_at_589_nm": 0.651, "abbe_number": null, "onset_of_direct_absorption_at_1_per_μm_eV": 1.72, "onset_above_band_gap_eV": 0.09, "onset_of_direct_absorption_at_10_per_μm_eV": 1.76, "direct_absorption_at_589_nm_per_μm": 17, "efficiency_of_an_ideal_solar_cell_0.5_μm_thick_by_direct_absorption_percent": 25.8}, "ground_state": {"method": "r²SCAN+U", "program": "dft", "energy_above_hull_meV_per_atom": 75, "magnetic_order": "antiferromagnetic"}, "notes_on_the_results": {"notes": ["Spin–orbit coupling takes much of r²SCAN+U's gap, so this spectrum, which lacks it, may be far from the real one.", "Every transition is moved up by 0.92 eV, which makes the least direct gap 1.72 eV, as in HSE06. The band gap in HSE06 is 1.63 eV, and without phonons nothing is absorbed between the two.", "The transition across r²SCAN+U's least direct gap is weak: its Kane energy 2|p|²/m is 0.12 eV, as a mean over polarisations (0.17 across c and 0.03 along c). No transition at that point up to 3.0 eV higher has a mean Kane energy of 1 eV. But absorption is strong just above that gap, so the transition across the least direct gap doesn't describe the edge.", "Up to 9 eV, the mean ε₂, smoothed by 0.1 eV, has peaks of 6.2 at 1.9 eV, 0.80 at 3.2 eV, 6.5 at 5.9 eV and 6.6 at 8.3 eV.", "Light of 589 nm lies above the direct gap, so the index there is the real part of a complex one, which we haven't tested and which can change fast with the wavelength. The mean index doesn't rise from 656 nm to 486, where it is 2.59 and 2.05, so it has no Abbe number.", "Sunlight (AM1.5G) offers 24.6 mA/cm² above the band gap of 1.63 eV, of which a film 500 nm thick on a mirror, with no reflection at its front, absorbs 21.1 by direct transitions. With only the radiative loss of a perfect absorber with that gap, a film's efficiency would be 25.8%. That is as uncertain as the absorption near the edge.", "The shift exceeds the gap that it corrects, so the strength of the absorption near the edge is uncertain. Where that absorption is strong, the index is uncertain too, even at long wavelengths. In a magnet one shift for all transitions is crude, and those within an ion's own shell, which colour many such crystals, are missing. With Bi, spin–orbit coupling could lower the edge by anything from almost nothing to about 1.2 eV, and no value from this spectrum is corrected for that. If p, d or f levels of Bi and Re form a band edge, spin–orbit coupling mixes them, which can brighten a weak or forbidden transition, though not one that parity forbids.", "The order of its spins splits polarisations that the given structure makes alike, so the spread of the onsets is unsure, and the birefringence may owe something to that order.", "HSE06 can hold up moments and open a false gap in a compound of a 4d or 5d metal that is really a metal, as many ruthenates and molybdates are.", "The remaining notes are on the crystal's structure and ground state.", "Where a spin is spread over several atoms, as here, the gap in r²SCAN+U was mostly from a tenth to nearly all of HSE06's in our tests."]}, "run_times": {"this_property": ["HSE06 single point with band energies (24 atoms, 24 k-points, bands at 5 k-points, spin-polarised): 4.8 min on 16 vCPUs (Intel Xeon).", "r²SCAN+U single point with independent-particle optics (24 atoms, 128 k-points, 64-point k-mesh for the optics, 191 bands, k·p interpolation between the k-points, spin-polarised): 2.4 min on 16 vCPUs (Intel Xeon).", "r²SCAN+U single point with independent-particle optics (24 atoms, 128 k-points, 1 k-point for the optics, 51 empty bands, spin-polarised): 2.2 min on 16 vCPUs (Intel Xeon).", "Together these used 2.5 vCPU-hours."]}}